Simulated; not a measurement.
{"property": "energy of a planar fault", "host": "Cu3Au", "host_structure": "L1₂", "fault": "superlattice intrinsic stacking fault on (1 1 1), with a shift of 1/3[-1 -1 2]", "condition": "−2% of biaxial strain", "series": ["The superlattice intrinsic stacking fault on (1 1 1), with a shift of 1/3[-1 -1 2] in L1₂ Cu3Au, by biaxial strain"], "definition": "The energy is the excess over the perfect crystal, for each unit of the fault's area. The strain lies in the fault's plane, and the crystal is free along the normal.", "method": "r²SCAN, with plane waves and PAW, in a periodic cell of 44 atoms with no vacuum, and one fault in its 24 Å. Its structure was searched for in the unstrained neutral crystal. The learned potential PET-MAD relaxed 4 shaken starts, and 4 in cells doubled in the plane. r²SCAN relaxed the ideal structure, the potential's lowest and a shake of the best, with the atoms and the cell's third vector free. No atom was added or removed. The best was then shaken and relaxed again with the biaxial strain, so a quite different form that this favours would be missed. The plane waves faded out smoothly about a cutoff of 450 eV, with Gaussian smearing of 0.2 eV, and energies are taken to zero width. It was relaxed on 8×8×2 k-points, and its energy is on 16×16×4. The DFT code's search for lower electronic states ran on each final structure, on the coarser mesh, and included magnetic ones. PBEsol, RPBE and LDA repeated it as single points on r²SCAN's structures, at 360, 360 and 360 eV. The structures were scaled by 0.994 for PBEsol, 1.024 for RPBE and 0.983 for LDA, which brings the pure host to that functional's own volume. There is no spin–orbit coupling, and no vibration or temperature. Neighbours are listed out to 3.22 Å, or to 1.22 times the nearest one's distance if that is more.", "known_errors": "This method missed its check against measurements. On 15 faults in eight ordered metals the median error was 41% (57 mJ/m²), 13 were too high, seven of them twofold or more, and only 52 of 75 pairs were in the right order. Cells half as long again moved 14 faults' energies by 1.2 mJ/m² (0.5%) on average, and at most by 9 (2.5%). A search with about three times the starts changed none of 19 boundaries drawn at random. A metal's expansion is an estimate, corrected by the finer mesh's stress and a guessed stiffness, and can differ by 0.05 Å from its relaxed structure's. The effect of strain or of carriers hasn't been checked against measurements.", "fault_energy_mJ_per_m2": {"r2SCAN": 37.4, "PBEsol": 44.5, "RPBE": 31.9, "LDA": 48.2}, "agreement": "The methods agree on the sign. They span 16.3, or 40% of their mean size.", "at_the_fault_r2SCAN": {"energy_for_each_cell_of_the_plane_meV": 54.2, "area_of_that_cell_ang2": 23.19, "on_the_coarser_mesh_mJ_per_m2": 65.1, "expansion_along_the_normal_ang": 0.02, "nearest_inequivalent_atoms": [{"element": "Au", "height_ang": -5.49, "neighbours_ang": "6 Cu at 2.587, 3 Cu at 2.650, 3 Cu at 2.657", "bader_charge_e": -0.57}, {"element": "Cu", "height_ang": -5.48, "neighbours_ang": "2 Cu at 2.583, 2 Au at 2.587, 2 Cu at 2.592, 2 Cu at 2.651, 2 Au at 2.657, 2 Cu at 2.657", "bader_charge_e": 0.19}, {"element": "Cu", "height_ang": -3.29, "neighbours_ang": "2 Cu at 2.580, 2 Au at 2.587, 2 Cu at 2.595, 4 Cu at 2.649, 2 Au at 2.657", "bader_charge_e": 0.19}, {"element": "Au", "height_ang": -3.29, "neighbours_ang": "6 Cu at 2.587, 3 Cu at 2.656, 3 Cu at 2.676", "bader_charge_e": -0.57}, {"element": "Au", "height_ang": -1.1, "neighbours_ang": "6 Cu at 2.588, 3 Cu at 2.656, 3 Cu at 2.680", "bader_charge_e": -0.57}, {"element": "Cu", "height_ang": -1.09, "neighbours_ang": "2 Cu at 2.525, 2 Au at 2.588, 2 Cu at 2.635, 4 Cu at 2.649, 2 Au at 2.678", "bader_charge_e": 0.19}]}, "perfect_crystal_r2SCAN": {"space_group": "Pm-3m (221)", "unstrained_cell_to_which_the_indices_refer": {"a_ang": 3.734, "b_ang": 3.734, "c_ang": 3.734, "alpha": 90.0, "beta": 90.0, "gamma": 90.0}, "bulk_modulus_at_fixed_shape_and_sites_GPa": 161, "stress_xx_yy_zz_GPa_tension_positive": [-6.4, -6.4, 0.0], "atoms": [{"element": "Cu", "neighbours_ang": "2 Au at 2.587, 4 Cu at 2.587, 2 Au at 2.654, 4 Cu at 2.654", "bader_charge_e": 0.19}, {"element": "Au", "neighbours_ang": "6 Cu at 2.587, 6 Cu at 2.654", "bader_charge_e": -0.57}]}, "structure_r2SCAN": {"space_group": "P-3m1 (164)", "cell_ang": [[5.175, 0.0, 0.0], [2.587, 4.482, 0.0], [0.0, 0.0, 24.147]], "atoms_ang": ["Cu 3.879 3.739 1.095", "Cu 5.173 1.497 1.095", "Cu 6.468 3.739 1.095", "Au 2.586 1.498 1.092", "Cu 3.877 0.752 3.289", "Cu 2.586 2.989 3.289", "Cu 1.294 0.752 3.289", "Au 5.173 2.992 3.287", "Cu 1.290 2.246 5.487", "Cu 2.586 0.001 5.487", "Cu 3.882 2.246 5.487", "Au -0.002 0.004 5.476", "Cu 3.876 3.741 7.676", "Cu 5.173 1.494 7.676", "Cu 6.471 3.741 7.676", "Au 2.586 1.498 7.681", "Cu 3.911 0.733 9.876", "Cu 2.586 3.028 9.876", "Cu 1.261 0.733 9.876", "Au 5.173 2.992 9.870", "Cu 3.848 3.757 12.071", "Cu 5.173 1.462 12.071", "Cu 6.498 3.757 12.071", "Au 2.586 1.498 12.077", "Cu 3.883 0.749 14.270", "Cu 2.586 2.996 14.270", "Cu 1.288 0.749 14.270", "Au 5.173 2.992 14.266", "Cu 1.294 2.244 16.460", "Cu 2.586 0.007 16.460", "Cu 3.877 2.244 16.460", "Au -0.002 0.004 16.471", "Cu 3.882 3.738 18.657", "Cu 5.173 1.501 18.657", "Cu 6.465 3.738 18.657", "Au 2.586 1.498 18.660", "Cu 3.880 0.751 20.852", "Cu 2.586 2.993 20.852", "Cu 1.291 0.751 20.852", "Au 5.173 2.992 20.855", "Cu 1.292 2.245 23.047", "Cu 2.586 0.004 23.047", "Cu 3.880 2.245 23.047", "Au -0.002 0.004 23.047"]}, "run_times": ["r²SCAN relaxation of the perfect crystal, in the DFT code (4 atoms): 24 s on 8 vCPUs (AMD EPYC).", "a search of a boundary's structures on the learned potential PET-MAD (44 atoms): 53 s on 16 vCPUs (AMD EPYC).", "r²SCAN relaxation of a fault, with single points of it and of the perfect crystal, in the DFT code (44 atoms): 1,644 s on 16 vCPUs (Intel Xeon).", "r²SCAN relaxation of a fault under its strain or carriers, with single points of it and of the perfect crystal, in the DFT code (44 atoms): 2,599 s on 16 vCPUs (AMD EPYC).", "PBEsol search for the perfect crystal's volume, in the DFT code (4 atoms): 5 s on 8 vCPUs (AMD EPYC).", "PBEsol single points on r²SCAN's structures, in the DFT code (44 atoms): 292 s on 16 vCPUs (Intel Xeon).", "RPBE search for the perfect crystal's volume, in the DFT code (4 atoms): 9 s on 8 vCPUs (AMD EPYC).", "RPBE single points on r²SCAN's structures, in the DFT code (44 atoms): 213 s on 16 vCPUs (Intel Xeon).", "LDA search for the perfect crystal's volume, in the DFT code (4 atoms): 6 s on 8 vCPUs (AMD EPYC).", "LDA single points on r²SCAN's structures, in the DFT code (44 atoms): 380 s on 16 vCPUs (Intel Xeon)."]}